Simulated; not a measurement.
{"formula": "La3Y4", "space_group": "I4/mmm", "property": "orbital make-up of the electronic states", "method": {"name": "r²SCAN, with Löwdin's projections of the states", "program": "our DFT code", "known_error": "In our tests on 61 crystals, our DFT code and VASP agreed within 0.05 eV on a centre and 1 point on a share nine times in ten, but another choice of orbitals often changes a share by 10 to 60% of itself, and typically moves a centre by 0.1 eV, or by 0.3 for an early metal's d and 0.7 for a metal's p."}, "notes": ["Our DFT code projects the states on free atoms' orbitals, made orthogonal by Löwdin's method, and our own script averages over energy, so counts and shares are approximate.", "A shell's centre is the mean energy of the middle 80% of its filled states, over all its element's atoms, and its marks are the means around their 10% and 90% points. Its count includes its share of the bonds, so a formally empty shell has one too.", "Energies are from the Fermi level, and states are counted down to −12 eV, or −17 for La 5d and Y 4d. A shell may have gaps between its marks, so its centre is a mean and needn't be a level. Weight in a distant band can pull a mark far out, and the centre too.", "Densities of states are of both spins, and are converged to about 5%, except beside narrow peaks and in dips. Those at the Fermi level are averaged over about 0.1 eV, so beside a steep edge they take in its tail.", "The rest of the states lies in shells that aren't named, such as most elements' outer s, or in no orbital, as between the atoms. Most metals' empty p shells aren't projected on, so their neighbours' counts and shares take in part of that weight.", "The d shells of La and Y are wide enough to take in part of the neighbours' states, so their weight in the filled states and at the Fermi level can be too high.", "The f shell of La is empty in the free atom, so its count is mixed in from other states, and its weight in the filled states and at the Fermi level depends much on the projection.", "The remaining notes are on the crystal's structure and ground state.", "r²SCAN can give a metal moments that are too large, or that the real one lacks, and can choose the wrong order."], "values": {"filled_shells": {"La 5d": {"electrons_per_atom": 2.4, "centre_eV": -0.95, "lower_mark_eV": -1.9, "upper_mark_eV": -0.3}, "La 4f": {"electrons_per_atom": 0.1, "centre_eV": -0.6, "lower_mark_eV": -1.3, "upper_mark_eV": -0.1}, "Y 4d": {"electrons_per_atom": 1.9, "centre_eV": -0.88, "lower_mark_eV": -1.9, "upper_mark_eV": -0.2}}, "states_at_the_fermi_level_per_eV_per_atom": 0.95, "mean_states_per_eV_per_atom_in_ranges_from_the_fermi_level": {"−1.5 to 0 eV": 1.39, "−0.3 to 0 eV": 1.12, "0 to 0.3 eV": 0.98, "0 to 1.5 eV": 1.54}, "shares_at_the_fermi_level_percent": {"Y 4d": 49, "La 5d": 36, "La 4f": 4, "the rest": 11}, "states_at_the_fermi_level_per_eV_per_atom_of_its_element": {"La 5d": 0.8, "La 4f": 0.093, "Y 4d": 0.81}}, "structure": {"cell": {"a": 3.735, "c": 35.825}, "sites": [["La", "2a", 0, 0, 0], ["La", "4e", 0, 0, 0.2864], ["Y", "4e", 0, 0, 0.1391], ["Y", "4e", 0, 0, 0.4301]], "relaxed_in": "r²SCAN", "starting_structure": "a calculated one from the Alexandria database"}, "ground_state": {"method": "r²SCAN", "program": "our DFT code", "energy_above_hull_meV_per_atom": 26, "magnetic_order": "antiferromagnetic"}, "notes_on_the_results": {"notes": ["Within 1.5 eV of the Fermi level the density of states, per eV and atom and averaged over about 0.1 eV, is highest (2.13) at +1.40 eV. Within 1.5 eV of the Fermi level it is lowest (0.86) at the lower end of that range."]}, "run_times": {"this_property": ["Our DFT code, r²SCAN single point with density of states (14 atoms, 300 k-points, 972-point k-mesh for the density of states, spin-polarised): 2.0 min on 16 vCPUs (AMD EPYC)."]}}